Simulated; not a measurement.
{"series": "A molecule breaks one of a surface atom's bonds (the etchant: HF; the proton's relay: none; the atom's end groups: (OH)₃; the atom's bonds to the solid: 1; the earlier steps: 2 × H₂O; the kind of bond: one to the solid)", "what_changes": "the surface and its site", "about": "These values are gathered from the members' own records, and the series may have further members that aren't given here. A pair of members is compared in the methods that have both. The methods disagree on it if two put it in opposite orders, each by more than any stated margin, and it's otherwise too close to tell if one is within that margin. Signs are counted likewise. A percentage is null where the mean size is within the margin. Agreement between methods doesn't show that they're right.", "quantities": [{"quantity": "the barrier from the lowest earlier minimum on the surface to the saddle, in eV", "methods_and_checks": ["Plane-wave PAW DFT on slabs in the DFT code, with no zero-point terms. A learned potential proposed the structures, r²SCAN+rVV10 converged them, and any other method is a single point on those. Where 17 saddles from the same search were set against experiments, mostly for small molecules on silicon and metals, r²SCAN+rVV10's energy from the gas was off by 0.38 eV on average (70% of their mean size), and too low in 16. Against seven measured activation energies of eliminations from silanes, halodisilanes and germanes in the gas, r²SCAN+rVV10 with zero-point terms was off by 0.18 eV on average (8%), and missed our mark on the changes between like reactions (0.28 eV off, or about 100% of their mean size). On those molecules ωB97M-V (7%) and CCSD(T) (5%) met our marks. The highest step of one atom's removal didn't predict the measured activation energies of eight whole etches of Si and SiO₂, and missed our mark. Three of those, all by halogens or their atoms, had a stage for which no path to a stable product was found, and the other five were off by 0.8 eV on average (about 80%). RPBE has no dispersion term, so can put a state that dispersion binds, as it does a large adsorbed molecule, far too high. The methods' agreement is therefore also counted without it. A value “on a cluster” is a hybrid's on the slab, corrected to the named method on a cluster that is cut from it, and so isn't independent of that hybrid's."], "members": [{"member": "Si(100)-(2×1), with one H on each dimer atom; site 1; (*Si)Si(OH)₃; bond to *Si (a back bond)", "note": "Its own record lists a doubt. Earlier steps left its group in a pit, and the value includes the relief of any strain there. A proton is held on the way by the surface's own O, so the surface helps this path as a base or a relay would. ", "r²SCAN+rVV10": 1.15, "CCSD(T) on a cluster": 1.3, "HSE06-D3(BJ)": 1.23, "rev-vdW-DF2": 1.14, "RPBE": 1.31, "ωB97M-V": 1.22}, {"member": "Si(111), with one H on each top Si atom; site 1; (*Si)Si(OH)₃; bond to *Si (a back bond)", "note": "Earlier steps left its group in a pit, and the value includes the relief of any strain there. A proton is held on the way by the surface's own O, so the surface helps this path as a base or a relay would. ", "r²SCAN+rVV10": 1.29, "CCSD(T) on a cluster": 1.46, "HSE06-D3(BJ)": 1.37, "rev-vdW-DF2": 1.27, "RPBE": 1.36, "ωB97M-V on a cluster": 1.38}, {"member": "β-Si₃N₄(0001) with 6.0 NH₂ and 6.0 NH per nm²; site 1; (*N)Si(OH)₃; bond to *N (a back bond)", "note": "Its own record lists a doubt.", "r²SCAN+rVV10": 1.32, "CCSD(T) on a cluster": 1.27, "HSE06-D3(BJ)": 1.4, "rev-vdW-DF2": 1.33, "RPBE": 1.35, "ωB97M-V": 1.22}], "agreement": {"margin": 0.03, "all methods but CCSD(T) on a cluster and RPBE and ωB97M-V on a cluster": {"on_each_member's_sign": {"agree": 3, "disagree": 0}, "on_each_pair's_order": {"agree": 1, "disagree": 0, "too_close_to_tell": 2}}, "all methods": {"on_each_member's_sign": {"agree": 3, "disagree": 0}, "on_each_pair's_order": {"agree": 1, "disagree": 1, "too_close_to_tell": 1}}, "HSE06-D3(BJ) against r²SCAN+rVV10": {"on_each_member's_sign": {"agree": 3, "disagree": 0}, "on_each_pair's_order": {"agree": 2, "disagree": 0, "too_close_to_tell": 1}, "mean_difference": 0.08, "mean_absolute_difference_as_percent_of_the_mean_size": 6.4, "mean_absolute_difference_in_changes_between_members_as_percent_of_their_mean_size": 0.0}, "rev-vdW-DF2 against r²SCAN+rVV10": {"on_each_member's_sign": {"agree": 3, "disagree": 0}, "on_each_pair's_order": {"agree": 2, "disagree": 0, "too_close_to_tell": 1}, "mean_difference": -0.00667, "mean_absolute_difference_as_percent_of_the_mean_size": 1.1, "mean_absolute_difference_in_changes_between_members_as_percent_of_their_mean_size": 17.6}, "ωB97M-V against r²SCAN+rVV10": {"on_each_member's_sign": {"agree": 2, "disagree": 0}, "on_each_pair's_order": {"agree": 0, "disagree": 0, "too_close_to_tell": 1}, "mean_difference": -0.015, "mean_absolute_difference_as_percent_of_the_mean_size": 6.9, "mean_absolute_difference_in_changes_between_members_as_percent_of_their_mean_size": 100.0}, "CCSD(T) on a cluster against r²SCAN+rVV10": {"on_each_member's_sign": {"agree": 3, "disagree": 0}, "on_each_pair's_order": {"agree": 1, "disagree": 0, "too_close_to_tell": 2}, "mean_difference": 0.09, "mean_absolute_difference_as_percent_of_the_mean_size": 9.8, "mean_absolute_difference_in_changes_between_members_as_percent_of_their_mean_size": 129.4}, "RPBE against r²SCAN+rVV10": {"on_each_member's_sign": {"agree": 3, "disagree": 0}, "on_each_pair's_order": {"agree": 2, "disagree": 0, "too_close_to_tell": 1}, "mean_difference": 0.0867, "mean_absolute_difference_as_percent_of_the_mean_size": 6.9, "mean_absolute_difference_in_changes_between_members_as_percent_of_their_mean_size": 76.5}}}, {"quantity": "the largest rise on the whole way from the reactants to the products, any desorption included, in eV", "methods_and_checks": ["Plane-wave PAW DFT on slabs in the DFT code, with no zero-point terms. A learned potential proposed the structures, r²SCAN+rVV10 converged them, and any other method is a single point on those. Where 17 saddles from the same search were set against experiments, mostly for small molecules on silicon and metals, r²SCAN+rVV10's energy from the gas was off by 0.38 eV on average (70% of their mean size), and too low in 16. Against seven measured activation energies of eliminations from silanes, halodisilanes and germanes in the gas, r²SCAN+rVV10 with zero-point terms was off by 0.18 eV on average (8%), and missed our mark on the changes between like reactions (0.28 eV off, or about 100% of their mean size). On those molecules ωB97M-V (7%) and CCSD(T) (5%) met our marks. The highest step of one atom's removal didn't predict the measured activation energies of eight whole etches of Si and SiO₂, and missed our mark. Three of those, all by halogens or their atoms, had a stage for which no path to a stable product was found, and the other five were off by 0.8 eV on average (about 80%). RPBE has no dispersion term, so can put a state that dispersion binds, as it does a large adsorbed molecule, far too high. The methods' agreement is therefore also counted without it. A value “on a cluster” is a hybrid's on the slab, corrected to the named method on a cluster that is cut from it, and so isn't independent of that hybrid's."], "members": [{"member": "Si(100)-(2×1), with one H on each dimer atom; site 1; (*Si)Si(OH)₃; bond to *Si (a back bond)", "note": "Its own record lists a doubt. Earlier steps left its group in a pit, and the value includes the relief of any strain there. A proton is held on the way by the surface's own O, so the surface helps this path as a base or a relay would. ", "r²SCAN+rVV10": 1.15, "CCSD(T) on a cluster": 1.3, "HSE06-D3(BJ)": 1.23, "rev-vdW-DF2": 1.14, "RPBE": 1.31, "ωB97M-V": 1.22}, {"member": "Si(111), with one H on each top Si atom; site 1; (*Si)Si(OH)₃; bond to *Si (a back bond)", "note": "Earlier steps left its group in a pit, and the value includes the relief of any strain there. A proton is held on the way by the surface's own O, so the surface helps this path as a base or a relay would. ", "r²SCAN+rVV10": 1.29, "CCSD(T) on a cluster": 1.46, "HSE06-D3(BJ)": 1.37, "rev-vdW-DF2": 1.27, "RPBE": 1.36, "ωB97M-V on a cluster": 1.38}, {"member": "β-Si₃N₄(0001) with 6.0 NH₂ and 6.0 NH per nm²; site 1; (*N)Si(OH)₃; bond to *N (a back bond)", "note": "Its own record lists a doubt.", "r²SCAN+rVV10": 1.32, "CCSD(T) on a cluster": 1.27, "HSE06-D3(BJ)": 1.4, "rev-vdW-DF2": 1.33, "RPBE": 1.35, "ωB97M-V": 1.22}], "agreement": {"margin": 0.03, "all methods but CCSD(T) on a cluster and RPBE and ωB97M-V on a cluster": {"on_each_member's_sign": {"agree": 3, "disagree": 0}, "on_each_pair's_order": {"agree": 1, "disagree": 0, "too_close_to_tell": 2}}, "all methods": {"on_each_member's_sign": {"agree": 3, "disagree": 0}, "on_each_pair's_order": {"agree": 1, "disagree": 1, "too_close_to_tell": 1}}, "HSE06-D3(BJ) against r²SCAN+rVV10": {"on_each_member's_sign": {"agree": 3, "disagree": 0}, "on_each_pair's_order": {"agree": 2, "disagree": 0, "too_close_to_tell": 1}, "mean_difference": 0.08, "mean_absolute_difference_as_percent_of_the_mean_size": 6.4, "mean_absolute_difference_in_changes_between_members_as_percent_of_their_mean_size": 0.0}, "rev-vdW-DF2 against r²SCAN+rVV10": {"on_each_member's_sign": {"agree": 3, "disagree": 0}, "on_each_pair's_order": {"agree": 2, "disagree": 0, "too_close_to_tell": 1}, "mean_difference": -0.00667, "mean_absolute_difference_as_percent_of_the_mean_size": 1.1, "mean_absolute_difference_in_changes_between_members_as_percent_of_their_mean_size": 17.6}, "ωB97M-V against r²SCAN+rVV10": {"on_each_member's_sign": {"agree": 2, "disagree": 0}, "on_each_pair's_order": {"agree": 0, "disagree": 0, "too_close_to_tell": 1}, "mean_difference": -0.015, "mean_absolute_difference_as_percent_of_the_mean_size": 6.9, "mean_absolute_difference_in_changes_between_members_as_percent_of_their_mean_size": 100.0}, "CCSD(T) on a cluster against r²SCAN+rVV10": {"on_each_member's_sign": {"agree": 3, "disagree": 0}, "on_each_pair's_order": {"agree": 1, "disagree": 0, "too_close_to_tell": 2}, "mean_difference": 0.09, "mean_absolute_difference_as_percent_of_the_mean_size": 9.8, "mean_absolute_difference_in_changes_between_members_as_percent_of_their_mean_size": 129.4}, "RPBE against r²SCAN+rVV10": {"on_each_member's_sign": {"agree": 3, "disagree": 0}, "on_each_pair's_order": {"agree": 2, "disagree": 0, "too_close_to_tell": 1}, "mean_difference": 0.0867, "mean_absolute_difference_as_percent_of_the_mean_size": 6.9, "mean_absolute_difference_in_changes_between_members_as_percent_of_their_mean_size": 76.5}}}, {"quantity": "the saddle's energy from the gas, in eV", "methods_and_checks": ["Plane-wave PAW DFT on slabs in the DFT code, with no zero-point terms. A learned potential proposed the structures, r²SCAN+rVV10 converged them, and any other method is a single point on those. Where 17 saddles from the same search were set against experiments, mostly for small molecules on silicon and metals, r²SCAN+rVV10's energy from the gas was off by 0.38 eV on average (70% of their mean size), and too low in 16. Against seven measured activation energies of eliminations from silanes, halodisilanes and germanes in the gas, r²SCAN+rVV10 with zero-point terms was off by 0.18 eV on average (8%), and missed our mark on the changes between like reactions (0.28 eV off, or about 100% of their mean size). On those molecules ωB97M-V (7%) and CCSD(T) (5%) met our marks. The highest step of one atom's removal didn't predict the measured activation energies of eight whole etches of Si and SiO₂, and missed our mark. Three of those, all by halogens or their atoms, had a stage for which no path to a stable product was found, and the other five were off by 0.8 eV on average (about 80%). RPBE has no dispersion term, so can put a state that dispersion binds, as it does a large adsorbed molecule, far too high. The methods' agreement is therefore also counted without it. A value “on a cluster” is a hybrid's on the slab, corrected to the named method on a cluster that is cut from it, and so isn't independent of that hybrid's."], "members": [{"member": "Si(100)-(2×1), with one H on each dimer atom; site 1; (*Si)Si(OH)₃; bond to *Si (a back bond)", "note": "Its own record lists a doubt. Earlier steps left its group in a pit, and the value includes the relief of any strain there. A proton is held on the way by the surface's own O, so the surface helps this path as a base or a relay would. ", "r²SCAN+rVV10": 0.68, "CCSD(T) on a cluster": 0.91, "HSE06-D3(BJ)": 0.8, "rev-vdW-DF2": 0.7, "RPBE": 1.06, "ωB97M-V": 0.8}, {"member": "Si(111), with one H on each top Si atom; site 1; (*Si)Si(OH)₃; bond to *Si (a back bond)", "note": "Earlier steps left its group in a pit, and the value includes the relief of any strain there. A proton is held on the way by the surface's own O, so the surface helps this path as a base or a relay would. ", "r²SCAN+rVV10": 0.74, "CCSD(T) on a cluster": 0.99, "HSE06-D3(BJ)": 0.86, "rev-vdW-DF2": 0.76, "RPBE": 1.07, "ωB97M-V on a cluster": 0.87}, {"member": "β-Si₃N₄(0001) with 6.0 NH₂ and 6.0 NH per nm²; site 1; (*N)Si(OH)₃; bond to *N (a back bond)", "note": "Its own record lists a doubt.", "r²SCAN+rVV10": 0.36, "CCSD(T) on a cluster": 0.58, "HSE06-D3(BJ)": 0.56, "rev-vdW-DF2": 0.41, "RPBE": 0.77, "ωB97M-V": 0.46}], "agreement": {"margin": 0.03, "all methods but CCSD(T) on a cluster and RPBE and ωB97M-V on a cluster": {"on_each_member's_sign": {"agree": 3, "disagree": 0}, "on_each_pair's_order": {"agree": 3, "disagree": 0}}, "all methods": {"on_each_member's_sign": {"agree": 3, "disagree": 0}, "on_each_pair's_order": {"agree": 2, "disagree": 0, "too_close_to_tell": 1}}, "HSE06-D3(BJ) against r²SCAN+rVV10": {"on_each_member's_sign": {"agree": 3, "disagree": 0}, "on_each_pair's_order": {"agree": 3, "disagree": 0}, "mean_difference": 0.147, "mean_absolute_difference_as_percent_of_the_mean_size": 24.7, "mean_absolute_difference_in_changes_between_members_as_percent_of_their_mean_size": 21.1}, "rev-vdW-DF2 against r²SCAN+rVV10": {"on_each_member's_sign": {"agree": 3, "disagree": 0}, "on_each_pair's_order": {"agree": 3, "disagree": 0}, "mean_difference": 0.03, "mean_absolute_difference_as_percent_of_the_mean_size": 5.1, "mean_absolute_difference_in_changes_between_members_as_percent_of_their_mean_size": 7.9}, "ωB97M-V against r²SCAN+rVV10": {"on_each_member's_sign": {"agree": 2, "disagree": 0}, "on_each_pair's_order": {"agree": 1, "disagree": 0}, "mean_difference": 0.11, "mean_absolute_difference_as_percent_of_the_mean_size": 21.2, "mean_absolute_difference_in_changes_between_members_as_percent_of_their_mean_size": 6.2}, "CCSD(T) on a cluster against r²SCAN+rVV10": {"on_each_member's_sign": {"agree": 3, "disagree": 0}, "on_each_pair's_order": {"agree": 3, "disagree": 0}, "mean_difference": 0.233, "mean_absolute_difference_as_percent_of_the_mean_size": 39.3, "mean_absolute_difference_in_changes_between_members_as_percent_of_their_mean_size": 7.9}, "RPBE against r²SCAN+rVV10": {"on_each_member's_sign": {"agree": 3, "disagree": 0}, "on_each_pair's_order": {"agree": 2, "disagree": 0, "too_close_to_tell": 1}, "mean_difference": 0.373, "mean_absolute_difference_as_percent_of_the_mean_size": 62.9, "mean_absolute_difference_in_changes_between_members_as_percent_of_their_mean_size": 21.1}}}, {"quantity": "the adsorption energy, in eV", "methods_and_checks": ["Plane-wave PAW DFT on slabs in the DFT code, with no zero-point terms. A learned potential proposed the structures, r²SCAN+rVV10 converged them, and any other method is a single point on those. Where 17 saddles from the same search were set against experiments, mostly for small molecules on silicon and metals, r²SCAN+rVV10's energy from the gas was off by 0.38 eV on average (70% of their mean size), and too low in 16. Against seven measured activation energies of eliminations from silanes, halodisilanes and germanes in the gas, r²SCAN+rVV10 with zero-point terms was off by 0.18 eV on average (8%), and missed our mark on the changes between like reactions (0.28 eV off, or about 100% of their mean size). On those molecules ωB97M-V (7%) and CCSD(T) (5%) met our marks. The highest step of one atom's removal didn't predict the measured activation energies of eight whole etches of Si and SiO₂, and missed our mark. Three of those, all by halogens or their atoms, had a stage for which no path to a stable product was found, and the other five were off by 0.8 eV on average (about 80%). RPBE has no dispersion term, so can put a state that dispersion binds, as it does a large adsorbed molecule, far too high. The methods' agreement is therefore also counted without it. A value “on a cluster” is a hybrid's on the slab, corrected to the named method on a cluster that is cut from it, and so isn't independent of that hybrid's."], "members": [{"member": "Si(100)-(2×1), with one H on each dimer atom; site 1; (*Si)Si(OH)₃; bond to *Si (a back bond)", "note": "Its own record lists a doubt. Earlier steps left its group in a pit, and the value includes the relief of any strain there.", "r²SCAN+rVV10": -0.47, "CCSD(T) on a cluster": -0.4, "HSE06-D3(BJ)": -0.43, "rev-vdW-DF2": -0.43, "RPBE": -0.24, "ωB97M-V": -0.41}, {"member": "Si(111), with one H on each top Si atom; site 1; (*Si)Si(OH)₃; bond to *Si (a back bond)", "note": "Earlier steps left its group in a pit, and the value includes the relief of any strain there.", "r²SCAN+rVV10": -0.55, "CCSD(T) on a cluster": -0.47, "HSE06-D3(BJ)": -0.51, "rev-vdW-DF2": -0.51, "RPBE": -0.29, "ωB97M-V on a cluster": -0.5}, {"member": "β-Si₃N₄(0001) with 6.0 NH₂ and 6.0 NH per nm²; site 1; (*N)Si(OH)₃; bond to *N (a back bond)", "note": "Its own record lists a doubt.", "r²SCAN+rVV10": -0.96, "CCSD(T) on a cluster": -0.69, "HSE06-D3(BJ)": -0.84, "rev-vdW-DF2": -0.92, "RPBE": -0.58, "ωB97M-V": -0.77}], "agreement": {"margin": 0.03, "all methods but CCSD(T) on a cluster and RPBE and ωB97M-V on a cluster": {"on_each_member's_sign": {"agree": 3, "disagree": 0}, "on_each_pair's_order": {"agree": 3, "disagree": 0}}, "all methods": {"on_each_member's_sign": {"agree": 3, "disagree": 0}, "on_each_pair's_order": {"agree": 3, "disagree": 0}}, "HSE06-D3(BJ) against r²SCAN+rVV10": {"on_each_member's_sign": {"agree": 3, "disagree": 0}, "on_each_pair's_order": {"agree": 3, "disagree": 0}, "mean_difference": 0.0667, "mean_absolute_difference_as_percent_of_the_mean_size": 10.1, "mean_absolute_difference_in_changes_between_members_as_percent_of_their_mean_size": 16.3}, "rev-vdW-DF2 against r²SCAN+rVV10": {"on_each_member's_sign": {"agree": 3, "disagree": 0}, "on_each_pair's_order": {"agree": 3, "disagree": 0}, "mean_difference": 0.04, "mean_absolute_difference_as_percent_of_the_mean_size": 6.1, "mean_absolute_difference_in_changes_between_members_as_percent_of_their_mean_size": 0.0}, "ωB97M-V against r²SCAN+rVV10": {"on_each_member's_sign": {"agree": 2, "disagree": 0}, "on_each_pair's_order": {"agree": 1, "disagree": 0}, "mean_difference": 0.125, "mean_absolute_difference_as_percent_of_the_mean_size": 17.5, "mean_absolute_difference_in_changes_between_members_as_percent_of_their_mean_size": 26.5}, "CCSD(T) on a cluster against r²SCAN+rVV10": {"on_each_member's_sign": {"agree": 3, "disagree": 0}, "on_each_pair's_order": {"agree": 3, "disagree": 0}, "mean_difference": 0.14, "mean_absolute_difference_as_percent_of_the_mean_size": 21.2, "mean_absolute_difference_in_changes_between_members_as_percent_of_their_mean_size": 40.8}, "RPBE against r²SCAN+rVV10": {"on_each_member's_sign": {"agree": 3, "disagree": 0}, "on_each_pair's_order": {"agree": 3, "disagree": 0}, "mean_difference": 0.29, "mean_absolute_difference_as_percent_of_the_mean_size": 43.9, "mean_absolute_difference_in_changes_between_members_as_percent_of_their_mean_size": 30.6}}}, {"quantity": "the reaction energy, in eV", "methods_and_checks": ["Plane-wave PAW DFT on slabs in the DFT code, with no zero-point terms. A learned potential proposed the structures, r²SCAN+rVV10 converged them, and any other method is a single point on those. Where 17 saddles from the same search were set against experiments, mostly for small molecules on silicon and metals, r²SCAN+rVV10's energy from the gas was off by 0.38 eV on average (70% of their mean size), and too low in 16. Against seven measured activation energies of eliminations from silanes, halodisilanes and germanes in the gas, r²SCAN+rVV10 with zero-point terms was off by 0.18 eV on average (8%), and missed our mark on the changes between like reactions (0.28 eV off, or about 100% of their mean size). On those molecules ωB97M-V (7%) and CCSD(T) (5%) met our marks. The highest step of one atom's removal didn't predict the measured activation energies of eight whole etches of Si and SiO₂, and missed our mark. Three of those, all by halogens or their atoms, had a stage for which no path to a stable product was found, and the other five were off by 0.8 eV on average (about 80%). RPBE has no dispersion term, so can put a state that dispersion binds, as it does a large adsorbed molecule, far too high. The methods' agreement is therefore also counted without it. A value “on a cluster” is a hybrid's on the slab, corrected to the named method on a cluster that is cut from it, and so isn't independent of that hybrid's."], "members": [{"member": "Si(100)-(2×1), with one H on each dimer atom; site 1; (*Si)Si(OH)₃; bond to *Si (a back bond)", "note": "Its own record lists a doubt. Earlier steps left its group in a pit, and the value includes the relief of any strain there.", "r²SCAN+rVV10": -1.55, "CCSD(T) on a cluster": -1.53, "HSE06-D3(BJ)": -1.3, "rev-vdW-DF2": -1.41, "RPBE": -2.07, "ωB97M-V": -1.52}, {"member": "Si(111), with one H on each top Si atom; site 1; (*Si)Si(OH)₃; bond to *Si (a back bond)", "note": "Earlier steps left its group in a pit, and the value includes the relief of any strain there.", "r²SCAN+rVV10": -1.84, "CCSD(T) on a cluster": -1.87, "HSE06-D3(BJ)": -1.62, "rev-vdW-DF2": -1.68, "RPBE": -2.27, "ωB97M-V on a cluster": -1.86}, {"member": "β-Si₃N₄(0001) with 6.0 NH₂ and 6.0 NH per nm²; site 1; (*N)Si(OH)₃; bond to *N (a back bond)", "note": "Its own record lists a doubt.", "r²SCAN+rVV10": -0.55, "CCSD(T) on a cluster": -0.52, "HSE06-D3(BJ)": -0.41, "rev-vdW-DF2": -0.52, "RPBE": -1.33, "ωB97M-V": -0.51}], "agreement": {"margin": 0.03, "all methods but CCSD(T) on a cluster and RPBE and ωB97M-V on a cluster": {"on_each_member's_sign": {"agree": 3, "disagree": 0}, "on_each_pair's_order": {"agree": 3, "disagree": 0}}, "all methods": {"on_each_member's_sign": {"agree": 3, "disagree": 0}, "on_each_pair's_order": {"agree": 3, "disagree": 0}}, "HSE06-D3(BJ) against r²SCAN+rVV10": {"on_each_member's_sign": {"agree": 3, "disagree": 0}, "on_each_pair's_order": {"agree": 3, "disagree": 0}, "mean_difference": 0.203, "mean_absolute_difference_as_percent_of_the_mean_size": 15.5, "mean_absolute_difference_in_changes_between_members_as_percent_of_their_mean_size": 8.5}, "rev-vdW-DF2 against r²SCAN+rVV10": {"on_each_member's_sign": {"agree": 3, "disagree": 0}, "on_each_pair's_order": {"agree": 3, "disagree": 0}, "mean_difference": 0.11, "mean_absolute_difference_as_percent_of_the_mean_size": 8.4, "mean_absolute_difference_in_changes_between_members_as_percent_of_their_mean_size": 10.1}, "ωB97M-V against r²SCAN+rVV10": {"on_each_member's_sign": {"agree": 2, "disagree": 0}, "on_each_pair's_order": {"agree": 1, "disagree": 0}, "mean_difference": 0.035, "mean_absolute_difference_as_percent_of_the_mean_size": 3.3, "mean_absolute_difference_in_changes_between_members_as_percent_of_their_mean_size": 1.0}, "CCSD(T) on a cluster against r²SCAN+rVV10": {"on_each_member's_sign": {"agree": 3, "disagree": 0}, "on_each_pair's_order": {"agree": 3, "disagree": 0}, "mean_difference": 0.00667, "mean_absolute_difference_as_percent_of_the_mean_size": 2.0, "mean_absolute_difference_in_changes_between_members_as_percent_of_their_mean_size": 4.7}, "RPBE against r²SCAN+rVV10": {"on_each_member's_sign": {"agree": 3, "disagree": 0}, "on_each_pair's_order": {"agree": 3, "disagree": 0}, "mean_difference": -0.577, "mean_absolute_difference_as_percent_of_the_mean_size": 43.9, "mean_absolute_difference_in_changes_between_members_as_percent_of_their_mean_size": 27.1}}}]}